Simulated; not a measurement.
{"formula": "In4Sb2S9", "space_group": "P-3c1", "property": "spin–orbit splittings at the band edges", "method": {"name": "r²SCAN with spin–orbit coupling", "program": "dft", "known_error": "In our tests on 11 semiconductors with no atom heavier than tellurium, r²SCAN's split-off energies were typically 5% under the measured ones (in Carrier and Wei, arXiv:cond-mat/0403409), while its gaps are usually too narrow, and its spin splittings have had only one test against measurement (Sakano et al., arXiv:1205.3005)."}, "notes": ["The bands, and so the gap, were made self-consistent with spin–orbit coupling, with no atom moved.", "The crystal has an inversion, which with time reversal keeps every level twofold, so no band's spins are split.", "Coordinates of k are in the reciprocal axes of the conventional cell."], "caution": "The crystal's structure or ground state is in some doubt; see the notes after the results.", "values": {"r²SCAN_gap_without_the_coupling_eV": 1.14, "r²SCAN_gap_with_the_coupling_eV": 1.11, "valence_top_at": "near k = (0.25, 0.25, 0)", "conduction_bottom_at": "Γ", "valence_spin_splitting_meV": 0, "valence_spin_splitting_coefficient_α_eV_Å": 0, "conduction_spin_splitting_meV": 0, "conduction_spin_splitting_coefficient_α_eV_Å": 0}, "structure": {"cell": {"a": 6.696, "c": 18.136}, "sites": [["In", "4d", "1/3", "2/3", 0.0211], ["In", "4d", "1/3", "2/3", 0.3164], ["Sb", "4c", 0, 0, 0.1485], ["S", "6f", 0.3167, 0, 0.25], ["S", "12g", 0.035, 0.3739, 0.919]], "relaxed_in": "r²SCAN", "starting_structure": "a calculated one from the Alexandria database"}, "ground_state": {"method": "r²SCAN", "program": "dft", "energy_above_hull_meV_per_atom": 82, "magnetic_order": "none"}, "notes_on_the_results": {"notes": ["Without the coupling, neither edge is a threefold level that lies clear of the other bands, so no split-off energy is given.", "The remaining notes are on the crystal's structure and ground state.", "Without spin–orbit coupling, a narrow gap in r²SCAN of a compound of Sb, Te, Hg or Tl can be too wide as well as too narrow."]}, "run_times": {"this_property": ["r²SCAN+SOC single point with band energies (30 atoms, 36 k-points, with a search for the band edges over many further k-points): 39 s on 16 vCPUs (AMD EPYC)."]}}